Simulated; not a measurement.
{"formula": "Na3Bi3PaTe8", "space_group": "R-3m", "property": "electric field gradients and quadrupole couplings", "method": {"name": "r²SCAN+rVV10", "program": "dft", "known_error": "In our tests on 74 crystals, none a known magnet or with a U, 83 quadrupole couplings lay typically 10% from the measured ones, but small ones can be far off, and in four salts with nearly degenerate d orbitals Fe's Mössbauer splittings were mostly 1.6 to 3 times too large."}, "notes": ["The gradients are for atoms at rest. Vzz is the tensor's principal value of largest size. A coupling is the size of eQVzz/h, for the isotope's tabulated quadrupole moment Q (Stone, IAEA, INDC(NDS)-0833, 2021, and for Bi arXiv:2503.19488). A site's number counts its element's sites in the structure's order. The gradients are calculated with harder PAW data than usual, which can change the gradients at elements other than Bi by about a tenth.", "Spin–orbit coupling is left out, which can move the gradients at and beside Bi, Pa and Te. In our tests it moved some heavy elements' by next to nothing, and Bi's in Bi₂Se₃ by over half.", "The gradients are those of the magnetic state, whose order, uneven filling of the orbitals or slight distortion can give a site a gradient or an asymmetry that the structure's symmetry forbids. Where it makes a site's atoms differ, the largest is given. An NQR line leaves out the hyperfine field of that order, which would split it.", "The remaining notes are on the crystal's structure and ground state.", "Few compounds of Pa have been made, so a missing competing phase is likelier than usual.", "A partly filled 5f shell has several states in r²SCAN, and a calculation can end in one that is up to 0.1 eV per atom above the lowest, with another gap and another ranking of the magnetic orders.", "With moments on an open 5f shell, the gap in r²SCAN+rVV10 was typically one to two thirds of HSE06's in our tests, both without spin–orbit coupling, which may narrow them.", "With spin–orbit coupling a gap in r²SCAN+rVV10 is usually too narrow, so it needn't be nearer the real one than the gap without.", "r²SCAN+rVV10 can choose the wrong magnetic order, or give one to a crystal that really has none."], "caution": "The crystal's structure or ground state is in some doubt; see the notes after the results.", "structure": {"cell": {"a": 8.902, "c": 22.448}, "sites": [["Na", "9d", 0.5, 0, 0.5], ["Bi", "9e", 0.5, 0, 0], ["Pa", "3a", 0, 0, 0], ["Te", "6c", 0, 0, 0.2528], ["Te", "18h", 0.1656, 0.8344, 0.0796]], "relaxed_in": "r²SCAN+rVV10", "starting_structure": "a calculated one from the Alexandria database"}, "values": {"sites": {"Na": {"Vzz_1e21_V_per_m2": -0.085, "asymmetry": 0.13, "isotope": "23Na", "quadrupole_coupling_size_MHz": 0.213, "highest_NQR_line_MHz": 0.107}, "Bi": {"Vzz_1e21_V_per_m2": 6.49, "asymmetry": 0.72, "Vzz_axis": "at right angles to c", "isotope": "209Bi", "quadrupole_coupling_size_MHz": 66.2, "highest_NQR_line_MHz": 10.6}, "Pa": {"Vzz_1e21_V_per_m2": null}, "Te1": {"Vzz_1e21_V_per_m2": -1.13, "asymmetry": 0.01}, "Te2": {"Vzz_1e21_V_per_m2": -26.5, "asymmetry": 0.04}}}, "ground_state": {"method": "r²SCAN+rVV10", "program": "dft", "energy_above_hull_meV_per_atom": 25, "magnetic_order": "antiferromagnetic", "kind_of_order_is_decided_in_this_method": false}, "notes_on_the_results": {"notes": ["In 10²¹ V/m², Vzz comes out as +1.63 (asymmetry 0.02) at Pa. That isn't given as a value, since the f shell may be partly filled, and this calculation can't be relied on for which of its orbitals are filled.", "The remaining notes are on the crystal's structure and ground state.", "The ground state's moments on protactinium are the spins alone, without the orbital moments that spin–orbit coupling brings. The real moments on protactinium, and their order, may be quite different, or they may vanish.", "The magnetic order is undecided, since the lowest states are too close to rank with confidence."]}, "run_times": {"this_property": ["r²SCAN+rVV10 single point with electric field gradients (30 atoms, 36 k-points, spin-polarised, 800 eV cutoff): 6.9 min on 32 vCPUs (Intel Xeon).", "r²SCAN+rVV10 single point (30 atoms, 36 k-points, spin-polarised): 11 min on 32 vCPUs (Intel Xeon).", "Together these used 9.6 vCPU-hours."]}}